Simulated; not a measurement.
{"material": "Au(001) on Ti₅Si₃(10−10) (Mn₅Si₃ structure)", "family": "metal films on ceramics with which they would react", "design": {"metal": "Au(001)", "substrate": "Ti5Si3(10-10)"}, "interface": "Au(001) on Ti₅Si₃(10−10) (Mn₅Si₃ structure)", "metal_structure": "fcc", "model": "A clean film on a clean face, at 0 K. It is strained to a common cell with at least six of its atoms to a layer, and never to a smaller one or a multiple of that, even where the two lattices match, so it usually meets the face at many different sites. The work of adhesion is the work to part them, or twice the metal's surface energy if that is less. The contact angle follows from it by the Young–Dupré equation.", "method": "r²SCAN+rVV10 with PAW at 450 eV, in the DFT code. The learned potential PET-MAD searched for the face's reconstruction and the film's placing, and DFT relaxed the lowest that it found, with the ceramic's lower half held and the film's outer layers rigid. There is no dipole correction. Each material's crystal and surface energy, and an insulator's band edges, were calculated once beforehand, and aren't among this design's timed runs.", "check_against_measurements": {"summary": "This method failed its check. On 45 pairs that would react, changes in the work of adhesion were 1.3 J/m² from those of liquid drops, mostly read at second hand, where 0.45 was allowed and predicting none gives 0.94. Under half of the large changes had the right sign. The drops' works were divided by 0.78, for temperature. A real drop lies on the products of its reaction, while this film lies on the unreacted crystal. The angle was not scored, and the height and any barrier are unchecked.", "properties": {}}, "caution": "Some of these results are doubtful; see the notes after them.", "work_of_adhesion_J_per_m2": 2.79, "work_to_part_J_per_m2": 3.24, "work_to_part_before_sides_relax_J_per_m2": 3.53, "work_to_part_by_PET_MAD_J_per_m2": 2.81, "given_back_as_sides_relax_J_per_m2": {"film": 0.24, "ceramic": 0.05}, "contact_angle_degrees": 0, "metal_surface_energy_J_per_m2": 1.39, "ceramic_surface_energy_mean_of_both_faces_J_per_m2": 2.5, "first_layer_above_highest_ceramic_atom_angstrom": 1.77, "first_layer_to_nearest_ceramic_atom": {"Au–Si": {"least_angstrom": 2.4, "mean_angstrom": 2.57, "film_atoms": 9, "film_atoms_near_the_least": 7, "near_means_within_angstrom": 0.35}, "Au–Ti": {"least_angstrom": 2.61, "mean_angstrom": 2.77, "film_atoms": 9, "film_atoms_near_the_least": 9, "near_means_within_angstrom": 0.35}}, "in_the_top_angstrom_of_a_cell_of_the_bare_face": "2 Si and 4 Ti", "area_angstrom2": 75.8, "film_principal_strains": [0.039, -0.0355], "angle_as_laid_between_film_shortest_in_plane_bond_and_face_shortest_repeat_degrees": 36.1, "k_mesh": [3, 3, 1], "crystals": ["Ti₅Si₃ is indexed in P63/mcm, with a = 7.432 Å, c = 5.100 Å, as DFT relaxed it. It started from the Crystallography Open Database's entry 1541130, which PET-MAD relaxed first."], "structure_relaxed_by_PET_MAD": {"cell_angstrom": [[-7.432, 5.1, 0.0], [-7.432, -5.1, 0.0], [0.0, 0.0, 30.681]], "elements": ["Si", "Si", "Si", "Si", "Ti", "Ti", "Ti", "Ti", "Ti", "Ti", "Ti", "Ti", "Si", "Si", "Ti", "Ti", "Ti", "Ti", "Si", "Si", "Ti", "Ti", "Ti", "Ti", "Ti", "Ti", "Ti", "Ti", "Si", "Si", "Si", "Si", "Si", "Si", "Si", "Si", "Ti", "Ti", "Ti", "Ti", "Ti", "Ti", "Ti", "Ti", "Si", "Si", "Ti", "Ti", "Ti", "Ti", "Si", "Si", "Ti", "Ti", "Ti", "Ti", "Ti", "Ti", "Ti", "Ti", "Si", "Si", "Si", "Si", "Au", "Au", "Au", "Au", "Au", "Au", "Au", "Au", "Au", "Au", "Au", "Au", "Au", "Au", "Au", "Au", "Au", "Au", "Au", "Au", "Au", "Au", "Au", "Au", "Au", "Au", "Au", "Au", "Au", "Au", "Au", "Au", "Au", "Au", "Au", "Au"], "positions_angstrom": [[-5.969, 1.273, 5.5], [-5.969, -3.827, 5.5], [-8.896, -1.276, 5.5], [-8.896, 3.825, 5.5], [-3.716, -0.001, 5.896], [-11.148, -0.001, 5.896], [-3.718, 2.549, 5.88], [-3.718, -2.551, 5.88], [-6.492, 3.821, 6.388], [-6.492, -1.279, 6.388], [-8.374, -3.824, 6.388], [-8.374, 1.277, 6.388], [-11.969, -1.28, 8.013], [-4.537, -1.28, 8.013], [-5.578, 1.273, 8.05], [-5.578, -3.828, 8.05], [-9.289, -1.273, 8.05], [-1.857, -1.273, 8.05], [-2.897, 1.278, 8.013], [-10.329, 1.278, 8.013], [-8.357, -3.824, 9.636], [-8.357, 1.276, 9.636], [-6.508, 3.825, 9.636], [-6.508, -1.275, 9.636], [-3.716, -0.0, 10.157], [-11.148, -0.0, 10.157], [-3.716, 2.55, 10.16], [-3.716, -2.55, 10.16], [-8.889, -1.275, 10.553], [-8.889, 3.825, 10.553], [-5.974, 1.275, 10.553], [-5.974, -3.825, 10.553], [-2.26, 1.283, 11.941], [-9.695, 1.282, 11.938], [-12.601, -1.277, 11.94], [-5.172, -1.278, 11.944], [0.002, 0.01, 12.313], [-7.434, -0.006, 12.312], [-7.43, -2.549, 12.326], [-7.43, 2.552, 12.361], [-10.209, -1.272, 12.874], [-2.795, -1.269, 12.85], [-4.635, 1.27, 12.851], [-12.083, 1.272, 12.876], [-8.203, -1.271, 14.483], [-8.264, 3.905, 14.448], [-1.913, 1.296, 14.496], [-9.312, 1.291, 14.473], [-12.982, -1.29, 14.477], [-5.518, -1.294, 14.501], [-6.598, 1.197, 14.448], [-6.659, -3.827, 14.484], [-4.697, 1.286, 16.154], [-12.126, 1.241, 16.08], [-10.174, -1.236, 16.074], [-2.732, -1.278, 16.156], [-0.002, 0.008, 16.644], [-7.428, -0.003, 16.645], [-7.429, -2.547, 16.681], [-7.433, 2.55, 16.413], [-12.588, -1.294, 16.952], [-5.158, -1.317, 16.986], [-2.27, 1.324, 16.981], [-9.71, 1.296, 16.945], [-3.71, 0.007, 18.589], [-6.183, 1.653, 18.549], [-6.575, -1.346, 19.028], [-8.286, -3.739, 19.028], [-8.672, 3.46, 18.551], [-9.101, -0.046, 18.852], [-10.938, -2.197, 18.66], [-3.908, -2.887, 18.66], [-13.183, 0.081, 18.84], [-0.368, -0.621, 21.028], [-2.927, 1.166, 21.023], [-4.489, -1.151, 21.02], [-6.172, -3.39, 21.063], [-5.35, 2.871, 20.968], [-7.04, 0.637, 21.031], [-8.678, -1.691, 21.065], [-9.492, 2.247, 20.972], [-11.142, 0.012, 20.906], [-2.467, -0.838, 23.13], [-4.944, 0.862, 23.13], [-6.595, -1.405, 23.13], [-8.247, -3.671, 23.13], [-7.421, 2.562, 23.13], [-9.073, 0.296, 23.13], [-10.724, -1.971, 23.13], [-4.118, -3.105, 23.13], [-13.201, -0.271, 23.13], [-0.402, -0.554, 25.181], [-2.879, 1.146, 25.181], [-4.531, -1.121, 25.181], [-6.182, -3.388, 25.181], [-5.357, 2.846, 25.181], [-7.008, 0.579, 25.181], [-8.66, -1.688, 25.181], [-9.485, 2.279, 25.181], [-11.137, 0.012, 25.181]]}, "structure_relaxed_by_DFT": {"cell_angstrom": [[-7.432, 5.1, 0.0], [-7.432, -5.1, 0.0], [0.0, 0.0, 30.681]], "elements": ["Si", "Si", "Si", "Si", "Ti", "Ti", "Ti", "Ti", "Ti", "Ti", "Ti", "Ti", "Si", "Si", "Ti", "Ti", "Ti", "Ti", "Si", "Si", "Ti", "Ti", "Ti", "Ti", "Ti", "Ti", "Ti", "Ti", "Si", "Si", "Si", "Si", "Si", "Si", "Si", "Si", "Ti", "Ti", "Ti", "Ti", "Ti", "Ti", "Ti", "Ti", "Si", "Si", "Ti", "Ti", "Ti", "Ti", "Si", "Si", "Ti", "Ti", "Ti", "Ti", "Ti", "Ti", "Ti", "Ti", "Si", "Si", "Si", "Si", "Au", "Au", "Au", "Au", "Au", "Au", "Au", "Au", "Au", "Au", "Au", "Au", "Au", "Au", "Au", "Au", "Au", "Au", "Au", "Au", "Au", "Au", "Au", "Au", "Au", "Au", "Au", "Au", "Au", "Au", "Au", "Au", "Au", "Au", "Au", "Au"], "positions_angstrom": [[-5.969, 1.273, 5.5], [-5.969, -3.827, 5.5], [-8.896, -1.276, 5.5], [-8.896, 3.825, 5.5], [-3.716, -0.001, 5.896], [-11.148, -0.001, 5.896], [-3.718, 2.549, 5.88], [-3.718, -2.551, 5.88], [-6.492, 3.821, 6.388], [-6.492, -1.279, 6.388], [-8.374, -3.824, 6.388], [-8.374, 1.277, 6.388], [-11.969, -1.28, 8.013], [-4.537, -1.28, 8.013], [-5.578, 1.273, 8.05], [-5.578, -3.828, 8.05], [-9.289, -1.273, 8.05], [-1.857, -1.273, 8.05], [-2.897, 1.278, 8.013], [-10.329, 1.278, 8.013], [-8.357, -3.824, 9.636], [-8.357, 1.276, 9.636], [-6.508, 3.825, 9.636], [-6.508, -1.275, 9.636], [-3.716, -0.0, 10.157], [-11.148, -0.0, 10.157], [-3.716, 2.55, 10.16], [-3.716, -2.55, 10.16], [-8.889, -1.275, 10.553], [-8.889, 3.825, 10.553], [-5.974, 1.275, 10.553], [-5.974, -3.825, 10.553], [-2.262, 1.281, 11.942], [-9.695, 1.281, 11.938], [-12.601, -1.279, 11.938], [-5.171, -1.279, 11.942], [0.004, 0.007, 12.309], [-7.436, -0.004, 12.31], [-7.432, -2.549, 12.314], [-7.432, 2.551, 12.35], [-10.216, -1.264, 12.862], [-2.796, -1.27, 12.852], [-4.636, 1.272, 12.852], [-12.079, 1.266, 12.862], [-8.203, -1.278, 14.466], [-8.254, 3.902, 14.443], [-1.899, 1.299, 14.476], [-9.302, 1.3, 14.456], [-12.992, -1.296, 14.457], [-5.533, -1.294, 14.476], [-6.609, 1.203, 14.444], [-6.66, -3.818, 14.465], [-4.709, 1.299, 16.116], [-12.112, 1.237, 16.018], [-10.184, -1.229, 16.018], [-2.721, -1.292, 16.117], [-0.015, 0.027, 16.611], [-7.415, -0.021, 16.61], [-7.43, -2.547, 16.662], [-7.432, 2.554, 16.448], [-12.57, -1.278, 16.938], [-5.142, -1.338, 16.951], [-2.287, 1.348, 16.952], [-9.724, 1.286, 16.935], [-3.716, 0.007, 18.519], [-6.181, 1.626, 18.54], [-6.514, -1.368, 19.01], [-8.347, -3.72, 19.012], [-8.678, 3.49, 18.542], [-9.051, -0.066, 18.8], [-10.957, -2.166, 18.659], [-3.901, -2.919, 18.656], [-13.242, 0.084, 18.797], [-0.378, -0.604, 20.974], [-2.976, 1.184, 20.955], [-4.447, -1.171, 20.954], [-6.17, -3.383, 20.99], [-5.381, 2.894, 20.905], [-7.044, 0.616, 20.974], [-8.685, -1.703, 20.99], [-9.475, 2.217, 20.905], [-11.146, 0.007, 20.798], [-2.469, -0.841, 22.996], [-4.946, 0.859, 22.996], [-6.597, -1.408, 22.996], [-8.249, -3.675, 22.996], [-7.423, 2.559, 22.996], [-9.075, 0.292, 22.996], [-10.726, -1.975, 22.996], [-4.12, -3.108, 22.996], [-13.204, -0.274, 22.996], [-0.404, -0.558, 25.046], [-2.882, 1.142, 25.046], [-4.533, -1.124, 25.046], [-6.184, -3.391, 25.046], [-5.359, 2.842, 25.046], [-7.01, 0.576, 25.046], [-8.662, -1.691, 25.046], [-9.488, 2.276, 25.046], [-11.139, 0.009, 25.046]]}, "work_of_adhesion_is_capped": "The calculated work to part is larger than the metal's own work of cohesion, so the work of adhesion is the latter. The work to part is the interface's, and a margin of under about 0.1 J/m² doesn't settle which would break first.", "notes_on_the_results": {"warnings": ["The first layer's atoms have moved sideways against one another by 0.7 Å in rms, so that layer has turned or rearranged under the rest of the film, and the results are for that structure. In PET-MAD this placing takes 2.81 J/m² to part, against a median of 2.81 for all 16.", "Relaxed from where they part, the two sides would give 3.30 J/m². The work to part is less, since a side lies lower when it's relaxed as it was first made.", "By PET-MAD's energies of known phases, these two would react, by 0.08 eV an atom. This is their contact before any new phase has grown."]}, "run_times": ["search of a film's placings with PET-MAD (100 atoms): 127 s on 16 vCPUs (AMD EPYC).", "r²SCAN+rVV10 relaxation of a slab, 5 runs (36 to 100 atoms): 56 to 749 s each on 16 vCPUs (Intel Xeon)."]}